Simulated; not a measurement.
{"formula": "LaBeThN3", "space_group": "P2_1/m", "property": "band gap", "method": {"name": "HSE06, without phonons or spin–orbit coupling, but for the values that name the coupling", "program": "dft", "known_error": "In our tests on 150 semiconductors to which it gave 1 to 4 eV, HSE06 missed the measured gap by 0.3 eV on average, and was up to about 1 eV too narrow in ionic ones."}, "notes": ["The change that spin–orbit coupling makes to the gap is from HSE06 made self-consistent with it.", "In our tests on 16 gaps under 4 eV, HSE06 with the coupling was 0.2 eV narrower than measured on average, and it can be 1 eV narrower in an ionic crystal.", "Coordinates of k are in the reciprocal axes of the conventional cell."], "values": {"band_gap_eV": 1.33, "gap_type": "indirect", "valence_top_at": "zone-boundary point k = (0.5, 0.5, 0)", "conduction_bottom_at": "Γ", "least_direct_gap_eV": 1.48, "least_direct_gap_at": "Γ", "band_gap_with_spin_orbit_eV": 1.23, "least_direct_gap_with_spin_orbit_eV": 1.47}, "structure": {"cell": {"a": 6.991, "b": 3.498, "c": 7.54, "beta": 98.84}, "sites": [["La", "2e", 0.2106, 0.25, 0.1655], ["Be", "2e", 0.6009, 0.25, 0.0679], ["Th", "2e", 0.1969, 0.25, 0.6501], ["N", "2e", 0.4972, 0.25, 0.8544], ["N", "2e", 0.8448, 0.25, 0.127], ["N", "2e", 0.8492, 0.25, 0.586]], "relaxed_in": "r²SCAN", "starting_structure": "a calculated one from the Alexandria database"}, "ground_state": {"method": "r²SCAN", "program": "dft", "energy_above_hull_meV_per_atom": 47, "band_gap_eV": 0.84, "band_gap_with_spin_orbit_eV": 0.75, "magnetic_order": "none"}, "run_times": {"this_property": ["HSE06 single point with band energies, 2 runs (12 atoms): 16 s (30 k-points, bands at 2 k-points) and 24 s (80 k-points, bands at 3 k-points) on 16 vCPUs (Intel Xeon).", "HSE06+SOC single point with band energies (12 atoms, 30 k-points, bands at 2 k-points): 98 s on 16 vCPUs (Intel Xeon).", "Together these used 37 vCPU-minutes."]}}